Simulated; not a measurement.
{"film": "amorphous In–Ga–Zn oxide (In:Ga:Zn = 5:1:3)", "defect": "one added H", "method": "Plane-wave PAW DFT in VASP 6.6.1, with the potentials In_d, Ga_d_GW, Zn, O and H, at 450 eV, in a periodic amorphous cell of about 72 metal atoms, made self-consistent at the one k-point (¼, ¼, ¼). Each run begins with a rough one in PBEsol, which in a charged cell gives a BRMIX warning, as it starts from neutral atoms. Every run is a single point at a structure that r²SCAN relaxed in our DFT code, in a cell that a learned potential had quenched. A defect's structure is a minimum from a search about one site. It needn't be the lowest there, nor its charge the stable one. The cell has one defect for about 100 O, and a uniform background cancels any charge. Its O are matched to the perfect film's by the least movement, which also names any vacant site, and a distance from the defect is from the nearest of that site and its H. r²SCAN and LAK are meta-GGAs, and HSE06 is a screened hybrid. A quadrupole coupling, as NMR sees it, is C_Q = eQV_zz/h, where V_zz is the largest principal value in size of the electric field gradient at the nucleus, with the atoms at rest and no spin. η is that tensor's asymmetry, from 0 to 1, and near 1 the sign of C_Q means little. Q is 2.85783 for ²H, −25.58 for ¹⁷O, 772 for ¹¹⁵In, 107 for ⁷¹Ga and 122 for ⁶⁷Zn, in mb (Pyykkö, Mol. Phys. 116, 1328, 2018), the last good to 8%. The cores are frozen, so their polarisation is left out. The atoms described are any H, any hydroxyl's O, the nearest metal to any H on metal and, where electrons are trapped, the nearby metal or pair of metals whose spheres gain most s electrons in r²SCAN. Beside an H, those must also match the metals that hold the electrons in our DFT code. If that leaves no O or no metal, the most changed one is added, which is that within 4 Å whose 1s level the defect moves most, up or down. In, Ga and Zn count as bonded to O within 2.65, 2.35 and 2.5 Å, and to H within 2.45, 2.2 and 2.25, and H to O within 1.3.", "film's_making": "The film is modelled by 6 cubic, periodic and stoichiometric cells of 168 atoms, with no surface and no hydrogen of their own. A learned potential cooled each from a melt, at 10 K/ps from 1,900 to 700 K, at no pressure. 2 more of this film's cells were dropped for beginning to crystallise. r²SCAN relaxed the cells to zero pressure, though a cube keeps a shear stress of about 1 GPa, and aged them: it put a vacancy (neutral, and +2) or a proton at each O, or a hydride beside each metal atom, relaxed, undid that and relaxed again, and kept any form that was over 0.04 eV lower with no O–O or metal–metal bond. A wider search can still find lower ones. A sputtered or ALD film isn't made so, and its structure may differ.", "known_errors": "Against PySCF's r²SCAN with all electrons in 11 small molecules, the gradients at In, Ga and Zn were on average 10 to 12% too small with the usual potentials, and 2 to 4% with semicore ones, which free the next s and p shells. With either they were about 4% too small at O, and 3% too large at H. In four cells of amorphous InGaZnO₄, semicore potentials raised In's by 10%, Ga's by 9% and Zn's by 4%. No value here is corrected for that. In five defects' cells with the usual potentials, a cutoff of 600 eV or four k-points moved an element's in r²SCAN by under 1% on average. No larger cell was tried, and no second code has repeated a film.", "lab_check": "Against seven measured couplings of Zn, Ga and O in crystalline oxides and hydroxides, r²SCAN's median miss was 20%, which misses our bar of 15%, LAK's 20% and HSE06's 18%. r²SCAN's were 20 to 26% too small at three Ga, 43% at the one Zn, and up to 17% too large at three O. With semicore potentials, which we tried afterwards, its median miss was 18%. We found none at In or H, or in a film.", "series": "Quadrupole couplings: added H atoms in amorphous In–Ga–Zn oxide (In:Ga:Zn = 5:1:3)", "cell": {"name": "cell 4, site 110", "atoms_with_no_defect": "In40 Ga8 Zn24 O96", "side_Å": 13.02, "film's_density_g/cm³": 6.31}, "charge": "−1", "hydrogen_is": "a hydroxyl", "atoms_within_4_Å_of_the_defect_or_described_below,_by_their_numbers_in_this_cell,_xyz_in_Å": "H 168: 0.00 0.00 0.00; O 110: 0.02 -0.98 0.11; O 108: -0.36 1.73 -0.07; Zn 48: -1.81 1.52 1.09; In 14: -0.50 -1.54 2.30; In 3: -0.35 -2.30 -1.68; O 158: -1.96 -0.05 2.22; O 148: 3.01 -0.49 0.03; In 5: 2.05 -2.30 0.18; In 10: 2.55 0.40 -1.74; In 30: 1.18 2.75 0.95; O 80: 1.59 1.25 2.45; In 36: -0.01 2.41 -2.11; O 88: 1.65 -1.53 -2.39; O 165: 2.09 2.48 -0.93; In 37: -3.01 -1.43 0.55; O 131: 1.50 -1.99 2.35; O 105: 1.14 1.07 -3.09; In 8: -2.87 -0.21 -2.04; O 93: -1.20 -1.06 -3.16; O 72: 0.47 -3.59 -0.23; O 151: -1.81 -2.91 1.48; O 79: -2.14 2.12 -2.39", "about_this_form": ["Its H is bonded as at charge +1, and metals nearby trap the two further electrons. Except in Ga-rich films with no In, such forms nearly always lie over their site's form at +1 in HSE06, even with the Fermi level at the conduction edge.", "The film doesn't go back once this defect is undone, so its changes include a lasting rearrangement."], "nuclei": [{"nucleus": "²H of atom 168", "is": "a hydroxyl's H", "neighbours_(and_how_many_O_each_metal_has)": "nearest O at 0.988 and 1.76 Å; its O has In at 2.25 Å (6 O), In at 2.33 Å (5 O), In at 2.42 Å (6 O)", "C_Q_MHz": {"r²SCAN": 0.223, "LAK": 0.222, "HSE06": 0.224}, "η": {"r²SCAN": 0.04, "LAK": 0.05, "HSE06": 0.05}}, {"nucleus": "¹⁷O of atom 110", "is": "a hydroxyl's O", "neighbours_(and_how_many_O_each_metal_has)": "In at 2.25 Å (6 O), In at 2.33 Å (5 O), In at 2.42 Å (6 O); H at 0.988 Å", "from_the_defect_Å": 0.99, "in_the_perfect_film": "Zn at 2.10 Å (4 O), In at 2.10 Å (5 O), In at 2.12 Å (5 O), In at 2.33 Å (6 O)", "moved_from_there_Å": 2.23, "in_the_perfect_film_in_r²SCAN": {"C_Q_MHz": -2.03, "η": 0.57}, "C_Q_MHz": {"r²SCAN": -4.83, "LAK": -5.09, "HSE06": -4.87}, "η": {"r²SCAN": 0.75, "LAK": 0.68, "HSE06": 0.77}}, {"nucleus": "¹¹⁵In of atom 8", "is": "a metal with a share of the trapped electrons", "neighbours": "O at 2.07, 2.18, 2.29 and 2.46 Å; nearest metal In at 2.87 Å", "from_the_defect_Å": 3.53, "in_the_perfect_film": "O at 2.03, 2.10, 2.12, 2.24 and 2.25 Å; nearest metal Zn at 3.11 Å", "moved_from_there_Å": 0.51, "s_electrons_gained_in_r²SCAN": 0.11, "in_the_perfect_film_in_r²SCAN": {"C_Q_MHz": -304, "η": 0.3}, "C_Q_MHz": {"r²SCAN": 268, "LAK": 277, "HSE06": 284}, "η": {"r²SCAN": 0.7, "LAK": 0.6, "HSE06": 0.69}}, {"nucleus": "¹¹⁵In of atom 37", "is": "a metal with a share of the trapped electrons", "neighbours": "O at 2.11, 2.16, 2.25 and 2.41 Å; nearest metal In at 2.87 Å", "from_the_defect_Å": 3.38, "in_the_perfect_film": "O at 2.06, 2.10, 2.10, 2.14 and 2.35 Å; nearest metal Ga at 2.96 Å", "moved_from_there_Å": 0.36, "s_electrons_gained_in_r²SCAN": 0.1, "in_the_perfect_film_in_r²SCAN": {"C_Q_MHz": 160, "η": 0.8}, "C_Q_MHz": {"r²SCAN": 206, "LAK": -217, "HSE06": 218}, "η": {"r²SCAN": 0.95, "LAK": 0.95, "HSE06": 0.98}}], "other_atoms_within_4_Å": {"columns": "the atom (and its neighbours), its distance from the defect in Å, C_Q in MHz in the perfect film in r²SCAN, the same here in r²SCAN, LAK and HSE06, and η here in r²SCAN", "rows": ["O 108 (In2Zn, was In2Zn2) 1.77 1.85 3.52 3.27 3.70 0.42", "Zn 48 (4 O) 2.60 -26.5 26.0 26.3 26.3 0.85", "In 14 (5 O) 2.82 -293 -235 -234 -250 0.37", "In 3 (6 O) 2.87 222 -190 -189 -200 0.44", "O 158 (In2Zn2) 2.96 2.30 2.63 2.40 2.78 0.40", "O 148 (In2Zn) 3.05 4.01 4.74 4.38 5.01 0.48", "In 5 (6 O) 3.09 -166 -278 -277 -294 0.48", "In 10 (5 O) 3.11 414 382 376 403 0.69", "In 30 (5 O) 3.14 -185 -186 -183 -197 0.45", "O 80 (In2Zn) 3.18 5.64 5.18 4.69 5.48 0.65", "In 36 (5 O, was 6 O) 3.20 -351 -325 -324 -343 0.37", "O 88 (In4) 3.28 4.06 2.02 1.94 2.09 0.86", "O 165 (In3Ga) 3.37 -2.73 3.08 2.84 3.22 0.95", "O 131 (In3Zn) 3.43 2.96 -2.26 -2.14 -2.39 0.77", "O 105 (In3) 3.47 4.23 4.38 3.99 4.66 0.73", "O 93 (In3Zn) 3.55 -2.95 2.54 2.34 2.72 0.99", "O 72 (In2Ga, was In3Ga) 3.63 -2.53 -4.65 -4.45 -4.84 0.78", "O 151 (In2Ga) 3.73 3.16 4.27 3.96 4.47 0.61", "O 79 (In3Zn) 3.84 2.46 3.15 2.94 3.30 0.20"]}, "run_times": ["r²SCAN ground state, with core levels and field gradients, in VASP, 2 runs (168 to 169 atoms): 626 to 646 s each on 16 vCPUs (AMD EPYC).", "LAK ground state, with core levels and field gradients, in VASP (169 atoms): 1,232 s on 16 vCPUs (AMD EPYC).", "HSE06 ground state, with core levels and field gradients, in VASP (169 atoms): 2,633 s on 16 vCPUs (AMD EPYC)."]}